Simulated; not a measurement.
{"material": "amorphous Si₂₈Ge₁₉Se₄₀S₁₃", "family": "infrared chalcogenide glasses", "design": {"base": "Se", "second": "Ge", "second_percent": 19, "third": "Si", "third_percent": 28, "fourth": "S", "fourth_percent": 13}, "nominal_atomic_percent": {"Ge": 19.0, "S": 13.0, "Se": 40.0, "Si": 28.0}, "method": "One cell of this glass, which learned potentials quenched from the melt and DFT then relaxed. One cell's values scatter about the glass's. The melts were cooled under a load, which was chosen to bring six trial glasses near their measured densities. So fast a quench leaves more disorder than a real glass has, and the composition may really crystallise or unmix. VASP then calculated the cells in r²SCAN+rVV10 at one k-point, without spin. A learned potential proposes how the ions follow a strain or a field, and directions in which it slides are pinned. That can leave one cell's modulus a fifth too high. The moduli are Voigt's averages, an upper bound. Neighbours are counted within 0.4 Å of the sum of their covalent radii but not across four-membered rings, and their means are over the atoms. The mean bond length averages each kind of bond's median. The formation energy is from the elements' crystals and molecules, with no correction. The electrons' responses are plain r²SCAN's. The spectrum is of independent electrons on a finer mesh, with the empty bands raised by HSE06's shift. Tauc's line is fitted where α is 100,000 to 400,000 per cm. The index is at 1550 nm, from that spectrum alone. The index leaves out the defects' absorption, below the Tauc gap or under 0.25 eV in r²SCAN. A nearly gapless cell's index can be a fifth from the others'.", "check_against_measurements": {"summary": "Against measurements on chalcogenide films and glasses, this method's mean error, and its root-mean-square error in a change, were: density 3% low and 4% (32 cases, and 1 with no value); Young's modulus 14% low and 20% (32 cases); index 7% high and 11% (18 cases); dielectric constant κ 4% high and 24% (8 cases, and 2 with no value); Tauc gap 22% low and 29% (27 cases). Over amorphous materials of all sorts, they were 1% high and 2% for 50 bond lengths, and 1% high and 13% for 53 coordination numbers. Between like materials the Tauc gap did no better than predicting no change. There were too few cases to judge dielectric constant κ. No formation energy or thermal conductivity was compared.", "properties": {"density": {"bar": "met", "least_change_taken_as_resolved": "10%"}, "Young's modulus": {"bar": "missed, with an error in a change of 20%, against a bar of 13% and 44% for predicting no change", "least_change_taken_as_resolved": "22%"}, "refractive index": {"bar": "missed, with an error in a change of 11%, against a bar of 3.5% and 22% for predicting no change", "least_change_taken_as_resolved": "13%"}, "mean bond length": {"bar": "missed, with an error in a change of 2.7% among films, against a bar of 2% and 22% for predicting no change", "least_change_taken_as_resolved": "4%"}, "mean coordination number": {"bar": "missed, with an error in a change of 13% (15% among films), against a bar of 10% and 69% for predicting no change", "least_change_taken_as_resolved": "17%"}}, "failed": {"Tauc gap, between like materials": "an error in a change of 29%, against a bar of 9% and 24% for predicting no change"}}, "atoms_in_the_cell": {"Ge": 19, "S": 13, "Se": 40, "Si": 28}, "density_g_per_cm3": 3.569, "youngs_modulus_gpa": 31.183, "mean_coordination": 2.96, "mean_bond_length_angstrom": 2.341, "formation_energy_ev_per_atom": -0.28, "static_dielectric_constant": 9.732, "refractive_index": 2.617, "tauc_gap_ev": 1.639, "bulk_modulus_gpa": 19.612, "shear_modulus_gpa": 12.624, "electronic_dielectric_constant": 6.619, "hse06_gap_between_levels_at_gamma_ev": 1.373, "failures": [], "structure_from_the_learned_potential": {"cubic_cell_side_angstrom": 13.888, "positions_angstrom": {"Ge": [[3.143, 4.16, 4.644], [7.0, 4.399, 2.669], [9.506, 3.691, 2.356], [1.594, 13.173, 5.662], [8.121, 6.177, 9.843], [3.959, 0.153, 5.828], [1.23, 6.753, 0.348], [2.332, 7.781, 6.816], [9.891, 13.424, 13.782], [2.165, 9.562, 8.672], [13.02, 4.015, 5.133], [4.661, 6.322, 4.528], [11.93, 13.418, 1.357], [3.578, 6.549, 1.226], [1.264, 3.464, 6.181], [4.35, 2.052, 4.371], [4.805, 6.89, 6.906], [11.597, 2.091, 13.183], [3.903, 0.932, 2.228]], "S": [[11.466, 9.583, 2.017], [4.371, 8.087, 13.621], [8.523, 12.158, 1.176], [13.51, 3.802, 13.132], [6.504, 2.866, 4.59], [1.811, 6.244, 11.884], [0.232, 9.371, 9.948], [12.563, 6.608, 11.109], [11.299, 1.975, 8.647], [8.718, 1.477, 2.469], [3.545, 1.651, 9.114], [11.621, 2.222, 5.08], [6.865, 1.768, 7.791]], "Se": [[3.338, 7.78, 3.238], [7.51, 13.073, 5.081], [1.907, 6.317, 8.742], [0.495, 8.919, 13.501], [10.342, 6.637, 4.054], [8.243, 4.915, 6.83], [12.378, 1.847, 1.585], [3.254, 13.07, 11.73], [8.996, 13.426, 9.974], [13.797, 12.33, 0.292], [11.544, 12.733, 3.62], [3.072, 2.661, 12.497], [12.339, 12.842, 10.781], [6.396, 1.421, 11.295], [6.832, 6.581, 3.538], [0.779, 10.552, 3.564], [7.902, 8.514, 0.631], [11.267, 6.499, 0.537], [0.05, 7.208, 3.193], [12.413, 5.532, 6.901], [1.863, 3.999, 2.555], [6.444, 5.145, 13.17], [0.259, 3.454, 9.847], [1.608, 0.37, 2.982], [3.313, 11.248, 1.302], [3.919, 9.745, 10.289], [6.919, 8.243, 11.186], [8.614, 9.822, 3.966], [11.582, 12.956, 7.029], [8.365, 10.515, 7.709], [9.542, 3.557, 13.618], [0.678, 1.265, 7.096], [10.063, 10.143, 11.83], [1.898, 11.982, 8.355], [4.549, 4.502, 7.538], [5.683, 12.556, 8.845], [12.046, 9.606, 5.66], [6.313, 11.392, 12.443], [10.092, 7.485, 8.989], [5.263, 10.353, 5.416]], "Si": [[6.438, 3.571, 6.711], [4.924, 12.636, 2.203], [13.202, 5.332, 0.751], [7.491, 10.871, 5.639], [4.486, 2.374, 0.401], [7.147, 6.842, 7.646], [0.447, 4.82, 7.96], [10.236, 12.423, 11.622], [0.046, 5.039, 11.393], [12.214, 1.242, 6.852], [1.357, 12.157, 2.036], [6.326, 7.41, 13.258], [7.944, 9.792, 12.626], [5.334, 12.498, 4.589], [5.019, 0.629, 7.898], [6.429, 1.12, 13.565], [12.376, 10.629, 3.656], [13.702, 4.89, 2.973], [4.136, 1.194, 11.11], [5.116, 4.552, 1.097], [11.758, 7.536, 2.52], [0.359, 7.936, 11.466], [3.702, 11.938, 9.789], [11.067, 13.779, 9.116], [6.578, 12.716, 0.445], [8.618, 1.553, 0.374], [8.897, 8.325, 7.269], [10.022, 8.581, 5.243]]}}, "structure_relaxed_by_dft": {"cubic_cell_side_angstrom": 13.876, "positions_angstrom": {"Ge": [[3.074, 4.47, 4.69], [7.11, 4.444, 2.651], [9.584, 3.631, 2.359], [1.473, 13.099, 5.905], [8.265, 6.216, 9.82], [3.811, 0.292, 5.825], [1.199, 6.726, 0.424], [2.458, 7.611, 6.827], [9.88, 13.383, 13.758], [2.175, 9.411, 8.686], [13.237, 3.829, 5.236], [4.823, 6.339, 4.354], [11.922, 13.406, 1.329], [3.61, 6.598, 1.175], [1.496, 3.014, 6.278], [4.252, 2.279, 4.401], [4.973, 6.905, 6.756], [11.62, 2.052, 13.166], [3.893, 1.05, 2.279]], "S": [[11.507, 9.57, 2.029], [4.267, 8.005, 13.365], [8.479, 12.172, 1.231], [13.459, 3.754, 13.151], [6.547, 2.811, 4.542], [1.716, 6.173, 11.868], [0.166, 9.144, 9.839], [12.444, 6.528, 11.168], [11.034, 1.954, 8.705], [8.723, 1.435, 2.468], [3.5, 1.784, 9.089], [11.517, 2.308, 5.152], [6.855, 1.756, 7.796]], "Se": [[3.722, 8.018, 3.05], [7.423, 13.085, 5.138], [2.105, 6.131, 8.764], [0.475, 8.881, 13.464], [10.474, 6.68, 4.159], [8.407, 4.828, 6.821], [12.315, 1.842, 1.633], [3.136, 13.163, 11.658], [8.789, 13.27, 10.091], [13.776, 12.355, 0.221], [11.606, 12.733, 3.591], [3.055, 2.74, 12.538], [12.209, 12.805, 10.662], [6.337, 1.469, 11.281], [7.098, 6.565, 3.613], [0.87, 10.555, 3.441], [7.729, 8.565, 0.662], [11.252, 6.454, 0.617], [0.137, 7.144, 3.191], [12.706, 5.566, 6.838], [1.954, 4.048, 2.45], [6.482, 5.168, 13.108], [0.188, 3.367, 9.853], [1.615, 0.444, 2.913], [3.348, 11.366, 1.185], [3.835, 9.816, 10.383], [6.941, 8.287, 11.11], [8.655, 9.863, 4.002], [11.041, 12.963, 6.978], [8.235, 10.467, 7.726], [9.573, 3.525, 13.589], [0.311, 0.985, 7.402], [10.071, 10.077, 11.968], [1.766, 11.859, 8.366], [4.672, 4.521, 7.397], [5.55, 12.591, 8.769], [12.155, 9.679, 5.666], [6.348, 11.49, 12.404], [10.194, 7.547, 8.981], [5.178, 10.383, 5.382]], "Si": [[6.554, 3.538, 6.624], [4.893, 12.731, 2.22], [13.187, 5.267, 0.809], [7.417, 10.868, 5.641], [4.501, 2.439, 0.418], [7.274, 6.766, 7.581], [0.641, 4.634, 7.907], [10.192, 12.332, 11.627], [13.835, 4.972, 11.374], [11.944, 1.188, 6.902], [1.388, 12.233, 1.96], [6.27, 7.43, 13.154], [7.902, 9.803, 12.635], [5.234, 12.568, 4.612], [4.948, 0.736, 7.869], [6.399, 1.152, 13.54], [12.467, 10.636, 3.628], [13.765, 4.79, 3.016], [4.069, 1.286, 11.083], [5.198, 4.618, 1.091], [11.826, 7.539, 2.556], [0.285, 7.83, 11.464], [3.607, 11.97, 9.761], [10.776, 13.75, 9.109], [6.557, 12.751, 0.476], [8.611, 1.533, 0.377], [8.958, 8.326, 7.268], [10.112, 8.661, 5.271]]}}, "run_times": ["melt and quench on a learned NEP in LAMMPS, and an anneal on PET-MAD-S 1.6, 6 runs (100 atoms): 851 to 1,041 s each on 4 vCPUs (AMD EPYC).", "r²SCAN+rVV10 relaxation in VASP, 6 runs (100 atoms): 464 to 1,828 s each on 16 vCPUs (AMD EPYC, Intel Xeon).", "r²SCAN response to a field in VASP, 4 runs (100 atoms): 986 to 1,405 s each on 16 vCPUs (Intel Xeon).", "r²SCAN+rVV10 force constants in VASP, 4 runs (100 atoms): 394 to 1,050 s each on 16 vCPUs (AMD EPYC, Intel Xeon).", "r²SCAN+rVV10 elastic constants in VASP, 6 runs (100 atoms): 596 to 1,235 s each on 16 vCPUs (AMD EPYC, Intel Xeon).", "HSE06 levels in VASP, 4 runs (100 atoms): 126 to 369 s each on 16 vCPUs (AMD EPYC, Intel Xeon).", "r²SCAN optical spectrum in VASP, 4 runs (100 atoms): 338 to 401 s each on 16 vCPUs (Intel Xeon)."]}